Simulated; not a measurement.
{"formula": "YCo3", "space_group": "R-3m", "property": "altermagnetism and spin splitting", "method": {"name": "r²SCAN", "program": "dft", "known_error": "Its classing of a given order agreed with a second analysis for all 137 antiferromagnets in our tests, so it is as sure as the calculated order and structure."}, "notes": ["The remaining notes are on the crystal's structure and ground state.", "A crystal with this formula and space group has been made, but this one began from another, predicted structure, and needn't have the same arrangement of atoms.", "r²SCAN puts the magnetic metals Cr, Fe and Co too low in energy beside many of their compounds, so one that has been made can seem unstable, most of all where that element is among its competing phases.", "r²SCAN can give a metal moments that are too large, or that the real one lacks, and can choose the wrong order."], "structure": {"cell": {"a": 4.008, "c": 14.387}, "sites": [["Y", "3a", 0, 0, 0], ["Co", "3b", 0, 0, 0.5], ["Co", "6c", 0, 0, 0.1912]], "relaxed_in": "r²SCAN", "starting_structure": "a calculated one from the Alexandria database"}, "values": {"is_altermagnet": false, "largest_spin_moment_within_a_sphere_μB": 1.92}, "ground_state": {"method": "r²SCAN", "program": "dft", "energy_above_hull_meV_per_atom": 53, "magnetic_order": "antiferromagnetic"}, "notes_on_the_results": {"notes": ["In the calculated order, spins are parallel out to 4.01 Å, and opposed in all of the Co1–Co2 pairs at 4.44 Å and in none at 4.64 Å. An element's sites are numbered as they come in the structure. The real crystal's pattern can be another.", "It isn't an altermagnet, since a translation takes one spin's atoms to the other's, which makes the two spins' bands the same at every k-point. None of the orders that were searched is one.", "The remaining notes are on the crystal's structure and ground state.", "Another structure of this formula, a measured one (COD 1539690) in space group R-3m too but with its atoms arranged differently, lies 11 meV per atom below the crystal."]}}